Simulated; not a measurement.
{"material": "amorphous W₆₁Co₃₉", "nominal_atomic_percent": {"Co": 39.0, "W": 61.0}, "how_its_cells_were_made": "The learned potential PET-OMat-S 1.0 cooled 6 melts of about 100 atoms (starting temperature 2500 to 2700 K) at 20 to 21 K/ps, with its pressure corrected to DFT's, to 45% of their starting temperature, and then to 300 K in a few ps. VASP, in r²SCAN at one k-point, with collinear spin from a ferromagnetic start, then relaxed each glass's atoms and volume at 0 K. So fast a quench leaves more disorder than a real glass has, and the composition may really crystallise or unmix.", "cell": "Number 5 of 6. One cell's values scatter about the glass's.", "atoms_in_the_cell": {"Co": 38, "W": 60}, "structure": {"method": "A learned potential's quench, relaxed in r²SCAN by VASP.", "cubic_cell_side_angstrom": 11.119, "positions_angstrom": {"Co": [[6.59, 8.86, 4.72], [8.83, 2.53, 5.14], [3.69, 5.07, 11.03], [8.68, 3.33, 2.44], [3.47, 6.74, 1.5], [4.66, 1.36, 5.33], [5.41, 10.16, 6.32], [8.97, 6.72, 10.98], [8.7, 10.49, 1.22], [0.04, 1.0, 9.59], [6.61, 10.29, 10.97], [5.21, 0.98, 7.6], [0.03, 2.52, 5.84], [6.38, 10.1, 2.35], [7.37, 8.23, 1.14], [9.57, 2.92, 9.5], [4.13, 8.38, 5.07], [5.48, 3.96, 9.88], [10.7, 10.27, 11.01], [5.41, 7.85, 2.89], [8.63, 9.08, 10.37], [3.51, 5.38, 6.42], [6.28, 8.18, 9.83], [0.33, 4.14, 2.1], [1.62, 2.06, 2.1], [3.47, 6.16, 3.87], [6.58, 2.81, 5.98], [0.85, 0.55, 7.23], [3.1, 8.46, 2.93], [8.7, 0.92, 3.29], [7.53, 5.25, 1.31], [9.5, 1.32, 7.47], [8.16, 6.67, 5.76], [3.46, 2.64, 0.07], [9.8, 4.38, 0.28], [5.45, 5.53, 2.62], [6.53, 2.01, 3.72], [2.53, 10.77, 2.44]], "W": [[5.69, 1.42, 10.0], [10.04, 10.13, 8.4], [10.72, 2.27, 3.49], [1.68, 6.95, 5.37], [7.17, 10.41, 8.31], [3.93, 1.94, 2.95], [5.53, 3.36, 1.5], [2.64, 2.58, 6.53], [3.5, 8.32, 7.32], [4.71, 8.91, 0.82], [10.35, 6.89, 6.88], [10.63, 5.29, 9.2], [8.62, 0.59, 10.09], [4.57, 10.05, 9.11], [10.32, 11.1, 5.31], [10.15, 8.39, 1.45], [4.58, 10.47, 3.88], [7.79, 5.06, 9.51], [1.6, 0.54, 0.27], [1.07, 6.05, 0.18], [0.93, 4.79, 6.69], [11.06, 10.77, 2.57], [6.18, 8.06, 7.15], [6.63, 5.16, 7.11], [10.1, 1.68, 0.9], [2.84, 4.35, 1.98], [9.19, 4.24, 7.04], [7.37, 0.45, 5.68], [1.83, 4.17, 4.34], [10.19, 5.0, 4.55], [9.78, 5.87, 2.15], [1.69, 9.56, 4.56], [7.4, 2.39, 8.25], [1.76, 9.96, 9.25], [8.37, 7.41, 8.51], [2.85, 1.36, 9.07], [3.11, 10.82, 6.61], [8.67, 9.18, 6.27], [10.38, 8.04, 4.38], [4.27, 0.37, 0.77], [10.97, 8.02, 9.81], [2.66, 4.36, 8.99], [8.53, 9.65, 3.51], [1.15, 6.72, 2.75], [7.69, 3.07, 11.09], [0.99, 3.25, 10.87], [4.79, 3.35, 7.57], [1.84, 1.05, 4.51], [0.64, 9.08, 6.86], [3.19, 7.67, 10.21], [4.79, 6.21, 8.63], [0.46, 2.81, 8.22], [4.68, 3.93, 4.56], [5.7, 6.35, 0.2], [7.02, 1.14, 1.44], [7.83, 7.04, 3.34], [5.62, 6.45, 5.03], [1.67, 8.89, 0.93], [1.7, 6.75, 8.29], [7.41, 4.51, 4.24]]}}, "density": {"method": "The volume that VASP's r²SCAN gave after the learned potential's quench.", "known_error": "Against 31 measured amorphous metals it was 3% high on average, and its root-mean-square error in a change was 9%.", "g_per_cm3": 16.0}}